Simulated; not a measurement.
{"formula": "MgCdSeS", "space_group": "R3m", "property": "surface energy and band edges", "of": {"face": "(1 1 -2 3)", "terminations": ["Mg, with S at 0.20 Å beneath it as cut", "Se, with Cd at 0.30 Å beneath it as cut"]}, "method": {"name": "r²SCAN+rVV10 on a slab", "program": "dft"}, "notes": ["The cut breaks 3.9 Cd–Se (2.61 Å), 3.9 Mg–S (2.49 Å) and 2.0 Mg–Se (2.57 Å) bonds per nm², for the two new faces together.", "The slab's two sides differ, so its energy and stress are their means, and any pair of numbers is in the order of the terminations.", "The slab is bare and stoichiometric. A learned potential (PET-OMat) chose its cut.", "The remaining notes are on the crystal's structure and ground state.", "The gap in r²SCAN+rVV10 is typically 20 to 30% too narrow, by our tests."], "caution": "Some of these results are doubtful; see the notes after them.", "structure": {"cell": {"a": 4.15, "c": 20.441}, "sites": [["Mg", "3a", 0, 0, 0], ["Cd", "3a", 0, 0, 0.4907], ["Se", "3a", 0, 0, 0.8745], ["S", "3a", 0, 0, 0.3667]], "relaxed_in": "r²SCAN+rVV10", "starting_structure": "a calculated one from the Alexandria database", "slab": {"atoms": 40, "thickness_A": 19.9, "surface_cell": {"a": 7.19, "b": 7.22, "gamma": 99.5}}}, "values": {"mean_surface_energy_J_per_m2": null, "ionisation_energy_eV": null, "electron_affinity_eV": null}, "ground_state": {"method": "r²SCAN+rVV10", "program": "dft", "energy_above_hull_meV_per_atom": 68, "magnetic_order": "none"}, "notes_on_the_results": {"notes": ["As cut, the slab has an electric field inside, from a polar cut or from charge that passes between its sides, and it wasn't relaxed. Another termination of this face needn't have one. Such a field tilts a slab's levels, and makes its energy depend on its thickness. So its figures are unreliable, and none is given as a value."], "on_the_method": {"known_error": "None applies, since it gives no value."}}, "run_times": {"this_property": ["The learned potential PET-OMat, first guess at the structure, which DFT may not use (4 atoms): 8 s on 4 vCPUs (AMD EPYC).", "The learned potential PET-OMat, screening and relaxations of candidate slabs, 5 runs (at most 128 atoms): from 32 s (1 face) to 2.1 min (12 faces) on 16 vCPUs (Intel Xeon), summing to 5.3 min.", "r²SCAN+rVV10 relaxation in a fixed cell, 4 runs (cell with vacuum): from 13 s (28 atoms, 8 k-points, 6 steps) to 60 s (40 atoms, 9 k-points, 5 steps) on 16 vCPUs, summing to 1.9 min.", "r²SCAN+rVV10 single point, 13 runs (cell with vacuum): from 12 s (28 atoms, 9 k-points) to 4.2 min (40 atoms, 64 k-points) on 16 vCPUs, summing to 17 min.", "r²SCAN+rVV10 single point, 10 runs: from 10 s (4 atoms, 117 k-points) to 2.9 min (4 atoms, 2,112 k-points) on 4 vCPUs (Intel Xeon), summing to 8.9 min.", "r²SCAN+rVV10 single point with band energies, 2 runs (cell with vacuum): 22 s (28 atoms, 15 k-points, bands at 26 k-points) and 31 s (40 atoms, 9 k-points, bands at 20 k-points) on 16 vCPUs (AMD EPYC).", "r²SCAN+rVV10 single point with band energies, 2 runs (4 atoms, bands at 1 k-point): 7 s (64 k-points) and 8 s (108 k-points) on 4 vCPUs (Intel Xeon).", "HSE06 single point, 3 runs: from 8 s (4 atoms, 108 k-points) to 49 s (28 atoms, 4 k-points, cell with vacuum) on 16 vCPUs, summing to 79 s.", "Together these used 7.7 vCPU-hours.", "These runs were for 7 cuts of its faces together."]}}